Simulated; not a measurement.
{"formula": "TlHCO2", "space_group": "Pnna", "property": "lattice thermal conductivity", "of": {"temperature_K": 300}, "method": {"name": "the phonons' Boltzmann equation with three-phonon, four-phonon and isotope scattering, and wave-like tunnelling between branches, on forces from r²SCAN", "program": "The DFT code, phono3py 4.13 and FourPhonon 1.3, with our own scripts for the force constants", "known_error": "In our tests near 300 K, some in PBEsol, crystals that were too anharmonic for this method or had imaginary modes came out at 0.3 to 4 times the measured value."}, "notes": ["The crystal is taken as perfectly ordered, and any mixing of its elements on one kind of site, as in a solid solution, would usually lower the conductivity, and greatly if their masses differ widely.", "Wavevectors q are in the reciprocal axes of the conventional cell.", "The vibrations are calculated without spin–orbit coupling, which can shift them with such heavy atoms.", "The remaining notes are on the crystal's structure and ground state.", "The gap in r²SCAN is typically 20 to 30% too narrow, by our tests.", "With spin–orbit coupling a gap in r²SCAN is usually too narrow, so it needn't be nearer the real one than the gap without."], "caution": "Some of these results are doubtful; see the notes after them.", "structure": {"cell": {"a": 6.759, "b": 7.926, "c": 5.814}, "sites": [["Tl", "4c", 0.25, 0, 0.2364], ["H", "4d", 0.6659, 0.25, 0.25], ["C", "4d", 0.8296, 0.25, 0.25], ["O", "8e", 0.0842, 0.6702, 0.592]], "relaxed_in": "r²SCAN", "starting_structure": "a calculated one from the Materials Project"}, "values": {"conductivity_W_per_m_K": null}, "ground_state": {"method": "r²SCAN", "program": "dft", "energy_above_hull_meV_per_atom": 106, "magnetic_order": "none"}, "notes_on_the_results": {"notes": ["The conductivity isn't settled, since at 300 K the calculated widths of its phonons are on average 90.3% of their frequencies, counting none as over 100%, and we trust this perturbation theory only up to 8%. Without four-phonon scattering, whose calculated rates are unsure once they are so high, the mean width would be 9.7%. The fitted force constants give no imaginary phonon.", "The solution itself came to 1.73 W/(m K), as a mean over directions. That and the figures below may be far off, and count as no values. In our tests, crystals that were too anharmonic mostly came out at 0.4 to 0.9 times their measured conductivities, but CuI at 4 times. The force constants were fitted to the forces in 70 randomly displaced supercells, with Born charges found by perturbation theory with r²SCAN.", "By direction, the solution came to 2.86 W/(m K) along a, 0.81 along b and 1.54 along c.", "The heat capacity is 1.67 MJ/(m³ K). In displacements as large as classical thermal motion's, the cubic forces are 16% of the harmonic ones. The strongest bonds set that figure, which says little of a loosely held atom. Over all the modes, most of which carry little heat, the phonons' widths are on average 90.3% of their frequencies, and would be 9.7% without four-phonon scattering. Four-phonon collisions make 91% of the scattering of those that carry the heat.", "Half of the heat is carried by phonons below 18 cm⁻¹, and nine tenths below 75, in a spectrum that reaches 2935 and whose widest gap runs from 1627 to 2930. Half is carried by free paths of over 0.51 nm, in modes that hold 0.91% of the heat capacity. Half is carried by phonons that are faster than 1.1 km/s, and half by those that live longer than 0.57 ps. These medians follow whichever modes still carry the heat, so more scattering can raise them. Those figures are of the mean over directions. In the worst one, half of the heat is carried by modes that hold 0.42% of the heat capacity, and the carriers' velocities have a median component that way of 0.95 km/s, and their lifetimes a median of 0.58 ps. In the best, those are 0.39%, 0.94 km/s and 0.64 ps.", "By frequency, in steps of 20 cm⁻¹ from zero, the shares of the heat are 53, 30, 5, 3, 2, 2 and 1%, with 4% above 140. By branch, counted from the lowest at each wavevector, the first 6 carry 17, 27, 19, 7, 7 and 3%, and the other 54 together 18%.", "These are the 8 modes with the largest shares of the heat on this mesh of 315 wavevectors, each with its number of equivalent wavevectors, its frequency, speed and lifetime, and their joint share: branch 2 at q = (0, 1/5, 0), ×2, 15 cm⁻¹, 1.8 km/s, 3.8 ps, 9.4%; branch 3 at q = (1/7, 0, 0), ×2, 14 cm⁻¹, 1.8 km/s, 1.7 ps, 3.3%; branch 3 at q = (0, 0, 1/9), ×2, 12 cm⁻¹, 1.9 km/s, 1.7 ps, 3.3%; branch 2 at q = (0, 1/5, 1/9), ×4, 9 cm⁻¹, 0.94 km/s, 2.6 ps, 2.9%; branch 2 at q = (1/7, 0, 0), ×2, 7 cm⁻¹, 0.96 km/s, 4.5 ps, 2.7%; branch 2 at q = (1/7, 1/5, 1/9), ×8, 15 cm⁻¹, 1.3 km/s, 0.67 ps, 2.4%; branch 3 at q = (1/7, 0, 1/9), ×4, 16 cm⁻¹, 1.4 km/s, 1.1 ps, 2.3%; branch 1 at q = (1/7, 1/5, 1/9), ×8, 10 cm⁻¹, 1.1 km/s, 0.85 ps, 2.2%. The modes nearest Γ also stand for the longer waves that the mesh misses, so their shares, and those of the lowest frequencies, depend on the mesh. The four-phonon rates are sampled at random, so the lifetime and share of a mode that is scattered mostly that way can be far off.", "It would be 24% higher without four-phonon scattering, the same with one isotope of each element, and the same by relaxation times, which treat every collision as resisting the flow. Tunnelling between modes gives 99% of it, or 1.7 W/(m K), which is left out of the shares of the heat above. In grains of 100 nm, whose walls scatter every phonon, it is 1.73 W/(m K), or 100% as much. That includes 1.7 W/(m K) of tunnelling, which was calculated again with the walls' scattering added to the modes' widths. Of the heat in those grains, tunnelling aside, half is carried below 19 cm⁻¹ and nine tenths below 77, and the lowest three branches carry 64%. With tunnelling, the conductivity within such a grain is 2.86 W/(m K) along a, 0.81 along b and 1.54 along c. Tunnelling isn't calculated again for the mean values without four-phonon scattering and with one isotope of each element, but is held at 1.7 W/(m K).", "By the fitted force constants, the lowest optical mode at Γ is 23 cm⁻¹, moving the atoms mostly along a, with 95% of its kinetic energy on Tl; and the lowest mode of the waves that double the cell, at q = (1/2, 0, 0), is 15 cm⁻¹, with 90% of its kinetic energy on Tl. Under 40 cm⁻¹ the fit can be off by tens of cm⁻¹, and can hide a weak instability. A mode can be low because its atoms are heavy, so these shares needn't show which atom is held most loosely.", "At 300 K its phonons are strongly damped. Heat then also shifts their frequencies, which is left out, and can change the value by a third or more. The widths and the four-phonon share may be too high, and the conductivity too low, since the crystal has stiff bonds, with phonons up to 2935 cm⁻¹, and where such bonds swing, as in a molecular ion, this method can overstate four-phonon scattering. Hydrogen's zero-point motion is large, and its effect on the force constants is left out. In our test, r²SCAN gave LiH 1.5 times its measured conductivity, and NaH 3 times a pressed pellet's.", "A separate calculation of its harmonic spectrum, by frozen waves, found no imaginary mode at its own wavevectors.", "The remaining notes are on the crystal's structure and ground state.", "The crystal's relaxation began in space group Pna2_1 with 20 atoms in the primitive cell, and ended within 0.03 Å of the higher symmetry of space group Pnna."]}, "run_times": {"this_property": ["Drawing of randomly displaced supercells: 3 s on 4 vCPUs (AMD EPYC).", "r²SCAN single point, 62 runs: from 6 s (100 atoms, 2 k-points) to 24 s (100 atoms, 2×2×2 k-mesh) on 16 vCPUs (AMD EPYC), summing to 11 min.", "r²SCAN single point, 12 runs: from 13 s (60 atoms, 4 k-points) to 19 s (80 atoms, 2 k-points) on 4 vCPUs (AMD EPYC), summing to 3.3 min.", "r²SCAN DFPT permittivity and Born charges with their ground state (20 atoms, 36 k-points, further k-points of its own for the field's response): 21 s on 16 vCPUs (AMD EPYC).", "phono3py and FourPhonon, phonon Boltzmann transport with three-phonon scattering and randomly sampled four-phonon processes, after a fit of force constants to given forces (20 atoms, 315 three-phonon q-points): 4.1 min on 16 vCPUs (AMD EPYC).", "Together these used 4.4 vCPU-hours."]}}